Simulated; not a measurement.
{"formula": "BaCeAgSe2S", "space_group": "Cmcm", "property": "electric field gradients and quadrupole couplings", "method": {"name": "r²SCAN+rVV10", "program": "dft", "known_error": "In our tests on 74 crystals, none a known magnet or with a U, 83 quadrupole couplings lay typically 10% from the measured ones, but small ones can be far off, and in four salts with nearly degenerate d orbitals Fe's Mössbauer splittings were mostly 1.6 to 3 times too large."}, "notes": ["The gradients are for atoms at rest. Vzz is the tensor's principal value of largest size. A coupling is the size of eQVzz/h, for the isotope's tabulated quadrupole moment Q (Stone, IAEA, INDC(NDS)-0833, 2021).", "Spin–orbit coupling is left out, which can move the gradients at and beside Ce. In our tests it moved some heavy elements' by next to nothing, and Bi's in Bi₂Se₃ by over half.", "The gradients are those of the magnetic state, whose order, uneven filling of the orbitals or slight distortion can give a site a gradient or an asymmetry that the structure's symmetry forbids. Where it makes a site's atoms differ, the largest is given. An NQR line leaves out the hyperfine field of that order, which would split it.", "The remaining notes are on the crystal's structure and ground state.", "r²SCAN leaves the 4f electron of trivalent Ce at the Fermi level, which can make an insulator a metal. A partly filled 4f shell has several states in r²SCAN, and a calculation can end in one that is up to 0.1 eV per atom above the lowest.", "Beside the open 4f shell of trivalent Ce, Eu or Yb, the gap in r²SCAN+rVV10 usually opens at the 4f levels, and was 4 to 8 times too narrow in our tests on five oxides.", "r²SCAN+rVV10 can choose the wrong magnetic order, or give one to a crystal that really has none."], "caution": "Some of these results are doubtful; see the notes after them.", "values": {"sites": {"Ag": {"Vzz_1e21_V_per_m2": -1.91, "asymmetry": 0.51}, "Ba": {"Vzz_1e21_V_per_m2": -1.35, "asymmetry": 0.4, "isotope": "137Ba", "quadrupole_coupling_size_MHz": 7.7, "highest_NQR_line_MHz": 3.95}, "Ce": {"Vzz_1e21_V_per_m2": null}, "Se": {"Vzz_1e21_V_per_m2": 11.6, "asymmetry": 0.05}, "S": {"Vzz_1e21_V_per_m2": -5.17, "asymmetry": 0.93, "Vzz_axis": "along c", "isotope": "33S", "quadrupole_coupling_size_MHz": 8.68, "highest_NQR_line_MHz": 4.93}}}, "structure": {"cell": {"a": 4.325, "b": 14.008, "c": 10.699}, "sites": [["Ag", "4c", 0, 0.4727, 0.25], ["Ba", "4c", 0, 0.7398, 0.25], ["Ce", "4a", 0, 0, 0], ["Se", "8f", 0, 0.3576, 0.0565], ["S", "4c", 0, 0.0746, 0.25]], "relaxed_in": "r²SCAN+rVV10", "starting_structure": "a calculated one from the Open Quantum Materials Database"}, "ground_state": {"method": "r²SCAN+rVV10", "program": "dft", "energy_above_hull_meV_per_atom": 0, "magnetic_order": "antiferromagnetic", "kind_of_order_is_decided_in_this_method": false}, "notes_on_the_results": {"notes": ["In 10²¹ V/m², Vzz comes out as +2.96 (asymmetry 0.66) at Ce. That isn't given as a value, since the f shell may be partly filled, and this calculation can't be relied on for which of its orbitals are filled.", "By Löwdin's projections, S's p orbital along the axis of Vzz holds 1.62 electrons, and the two across it 1.59 each on average. These counts move charge from anions to cations, so they compare only between sites with like neighbours, and to about 0.03 electron. In our tests an imbalance of under 0.2 electron followed the gradient poorly.", "Where the asymmetry is near 1, Vzz's sign and axis say little.", "The remaining notes are on the crystal's structure and ground state.", "The magnetic order is undecided, since the states that were compared may fill their orbitals differently."]}, "run_times": {"this_property": ["r²SCAN+rVV10 single point with electric field gradients (24 atoms, 72 k-points, spin-polarised): 3.0 min on 16 vCPUs (Intel Xeon).", "r²SCAN+rVV10 single point (24 atoms, 72 k-points, spin-polarised): 85 s on 16 vCPUs (AMD EPYC).", "Together these used 71 vCPU-minutes."]}}